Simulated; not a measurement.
{"formula": "Rb4CuCd3F12", "space_group": "I4/mmm", "property": "electric field gradients and quadrupole couplings", "method": {"name": "r²SCAN+U (U = 3 eV on Cu)", "program": "dft", "known_error": "In our tests on 74 crystals, none a known magnet or with a U, 83 quadrupole couplings lay typically 10% from the measured ones, but small ones can be far off, and in four salts with nearly degenerate d orbitals Fe's Mössbauer splittings were mostly 1.6 to 3 times too large."}, "notes": ["The gradients are for atoms at rest. Vzz is the tensor's principal value of largest size. A coupling is the size of eQVzz/h, for the isotope's tabulated quadrupole moment Q (Stone, IAEA, INDC(NDS)-0833, 2021). A site's number counts its element's sites in the structure's order.", "The gradients are those of the magnetic state, whose order, uneven filling of the orbitals or slight distortion can give a site a gradient or an asymmetry that the structure's symmetry forbids. Where it makes a site's atoms differ, the largest is given. An NQR line leaves out the hyperfine field of that order, which would split it.", "The remaining notes are on the crystal's structure and ground state.", "In our tests on five chlorides and bromides, the gap in r²SCAN with a U was up to 1.5 eV too narrow. We have tested no fluoride, whose gap may be several eV too narrow.", "r²SCAN+U can choose the wrong magnetic order, or give one to a crystal that really has none.", "With a U, an order of the d orbitals can distort a crystal far more than it really does."], "caution": "The crystal's structure or ground state is in some doubt; see the notes after the results.", "structure": {"cell": {"a": 8.721, "c": 8.586}, "sites": [["Rb", "8f", 0.25, 0.25, 0.25], ["Cu", "2a", 0, 0, 0], ["Cd", "2b", 0, 0, 0.5], ["Cd", "4c", 0, 0.5, 0], ["F", "4d", 0, 0.5, 0.25], ["F", "4e", 0, 0, 0.2255], ["F", "8i", 0.2426, 0, 0], ["F", "8j", 0.2527, 0.5, 0]], "relaxed_in": "r²SCAN+U (U = 3 eV on Cu)", "starting_structure": "a calculated one from the Alexandria database"}, "values": {"sites": {"Rb": {"Vzz_1e21_V_per_m2": -2.06, "asymmetry": 0.26, "isotope": "87Rb", "quadrupole_coupling_size_MHz": 6.64, "highest_NQR_line_MHz": 3.36}, "Cu": {"Vzz_1e21_V_per_m2": 30.3, "asymmetry": 0.0, "Vzz_axis": "along c (towards a neighbouring F)", "isotope": "63Cu", "quadrupole_coupling_size_MHz": 161, "highest_NQR_line_MHz": 80.7}, "Cd1": {"Vzz_1e21_V_per_m2": 10.9, "asymmetry": 0.0}, "Cd2": {"Vzz_1e21_V_per_m2": -3.65, "asymmetry": 0.14}, "F1": {"Vzz_1e21_V_per_m2": 8.46, "asymmetry": 0.0}, "F2": {"Vzz_1e21_V_per_m2": 11.1, "asymmetry": 0.0}, "F3": {"Vzz_1e21_V_per_m2": 8.28, "asymmetry": 0.03}, "F4": {"Vzz_1e21_V_per_m2": 8.37, "asymmetry": 0.03}}}, "ground_state": {"method": "r²SCAN+U", "program": "dft", "energy_above_hull_meV_per_atom": 13, "magnetic_order": "ferromagnetic", "kind_of_order_is_decided_in_this_method": false}, "notes_on_the_results": {"notes": ["By Löwdin's projections, Cu's d orbitals hold 9.14 electrons, and dxy + dx²−y² − (dxz + dyz)/2 − dz² is +0.82, with z along the axis of Vzz. These counts move charge from anions to cations, so they compare only between sites with like neighbours, and to about 0.03 electron. A positive imbalance makes Vzz more positive, but uneven p orbitals, which aren't counted, often outweigh it.", "The remaining notes are on the crystal's structure and ground state.", "The crystal's relaxation began in space group Im-3m with 20 atoms in the primitive cell, and didn't keep that symmetry.", "The magnetic order is undecided, since the lowest states are too close to rank with confidence. The spins lie 7.5 Å or more apart and hardly couple, so they would be paramagnetic at all but the lowest temperatures.", "The gap depends on the order: in r²SCAN+U and on the same k-points, another state, with opposed spins and no net moment, has a gap that is 0.11 eV wider.", "The electrons with a U may settle in several states, and this is the lowest that a search found in this cell."]}, "run_times": {"this_property": ["r²SCAN+U single point with electric field gradients (20 atoms, 6×6×6 k-mesh, spin-polarised): 42 s on 16 vCPUs (Intel Xeon).", "r²SCAN+U single point (20 atoms, 6×6×6 k-mesh, spin-polarised): 40 s on 16 vCPUs (Intel Xeon).", "Together these used 22 vCPU-minutes."]}}